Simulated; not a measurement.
{"material": "amorphous Ge₃₆Sb₃₂Te₃₂", "family": "selector and phase-change alloys", "design": {"base": "Ge", "second": "Sb", "second_percent": 32, "third": "Te", "third_percent": 32, "fourth": null, "fourth_percent": 0}, "nominal_atomic_percent": {"Ge": 36.0, "Sb": 32.0, "Te": 32.0}, "method": "One cell of this glass, which learned potentials quenched from the melt and DFT then relaxed. One cell's values scatter about the glass's. The melts were cooled under a load, which was chosen to bring six trial glasses near their measured densities. So fast a quench leaves more disorder than a real glass has, and the composition may really crystallise or unmix. The cells were relaxed in r²SCAN+rVV10 at one k-point, without spin, first by VASP and then more tightly by our DFT code, which moved this cell's atoms by up to 0.04 Å. The density, the neighbours, the spectrum and HSE06's levels are our DFT code's, of the cells as it left them. The moduli, the formation energy and any dielectric constant are VASP's, of the cells as VASP had left them. A cell counts as relaxed if no force is over 0.15 eV/Å. A learned potential proposes how the ions follow a strain or a field, and directions in which it slides are pinned. That can leave one cell's modulus a fifth too high. The moduli are Voigt's averages, an upper bound. Neighbours are counted within 0.4 Å of the sum of their covalent radii but not across four-membered rings, and their means are over the atoms. The mean bond length averages each kind of bond's median. The formation energy is from the elements' crystals and molecules, whose runs had their own cutoff and k-meshes, with no correction. The electrons' responses are plain r²SCAN's. The spectrum is our DFT code's, of independent electrons on a 2×2×2 mesh, with the empty bands raised by HSE06's shift. Tauc's line is fitted where α is 100,000 to 400,000 per cm. The index is at 1550 nm, from that spectrum alone. The index leaves out the defects' absorption, below the Tauc gap or under 0.25 eV in r²SCAN. A nearly gapless cell's index can be a fifth from the others'. In plain r²SCAN this cell's gap is 0.33 eV at Γ, but 0.09 eV on the spectrum's mesh, so a gap at Γ overstates its band gap.", "check_against_measurements": {"summary": "Against measurements on chalcogenide films and glasses, this method's mean error, and its root-mean-square error in a change, were: density 3% low and 4% (32 cases, and 1 with no value); Young's modulus 14% low and 20% (32 cases); index 7% high and 11% (18 cases); dielectric constant κ 4% high and 24% (8 cases, and 2 with no value); Tauc gap 22% low and 29% (27 cases). Over amorphous materials of all sorts, they were 1% high and 2% for 50 bond lengths, and 1% high and 13% for 53 coordination numbers. Between like materials the Tauc gap did no better than predicting no change. There were too few cases to judge dielectric constant κ. No formation energy or thermal conductivity was compared. The check didn't have our DFT code's relaxation, spectra and levels, so the errors with those are untested.", "properties": {"density": {"bar": "met", "least_change_taken_as_resolved": "10%"}, "Young's modulus": {"bar": "missed, with an error in a change of 20%, against a bar of 13% and 44% for predicting no change", "least_change_taken_as_resolved": "22%"}, "refractive index": {"bar": "missed, with an error in a change of 11%, against a bar of 3.5% and 22% for predicting no change", "least_change_taken_as_resolved": "13%"}, "mean bond length": {"bar": "missed, with an error in a change of 2.7% among films, against a bar of 2% and 22% for predicting no change", "least_change_taken_as_resolved": "4%"}, "mean coordination number": {"bar": "missed, with an error in a change of 13% (15% among films), against a bar of 10% and 69% for predicting no change", "least_change_taken_as_resolved": "17%"}}, "failed": {"Tauc gap, between like materials": "an error in a change of 29%, against a bar of 9% and 24% for predicting no change"}}, "atoms_in_the_cell": {"Ge": 36, "Sb": 32, "Te": 32}, "density_g_per_cm3": 5.731, "youngs_modulus_gpa": null, "mean_coordination": 3.06, "mean_bond_length_angstrom": 2.71, "formation_energy_ev_per_atom": 0.089, "refractive_index": 5.191, "bulk_modulus_gpa": null, "shear_modulus_gpa": null, "hse06_gap_between_levels_at_gamma_ev": 0.473, "failures": ["It gave no response to a field. As VASP had left it, its gap in r²SCAN is under 0.25 eV, which is too narrow for a finite field."], "structure_from_the_learned_potential": {"cubic_cell_side_angstrom": 14.491, "positions_angstrom": {"Ge": [[12.782, 12.381, 4.958], [7.259, 4.077, 13.856], [8.89, 2.146, 11.149], [4.339, 2.945, 8.129], [9.389, 10.895, 12.677], [2.876, 3.277, 11.398], [0.261, 9.994, 10.707], [9.732, 13.285, 13.374], [4.179, 14.154, 5.1], [3.525, 9.35, 3.49], [6.091, 8.534, 7.088], [11.198, 11.043, 6.29], [1.998, 12.602, 13.983], [7.031, 3.752, 11.346], [10.035, 6.939, 2.003], [5.027, 2.489, 10.468], [7.149, 10.67, 6.204], [8.029, 2.001, 5.299], [12.622, 8.852, 9.738], [0.009, 3.172, 5.041], [0.193, 12.453, 6.592], [5.638, 4.327, 2.56], [1.602, 10.409, 6.807], [11.228, 2.17, 12.02], [7.356, 5.823, 10.069], [1.847, 14.294, 6.005], [7.682, 12.113, 8.145], [8.89, 9.018, 9.479], [11.258, 10.949, 1.411], [1.818, 6.368, 5.902], [4.618, 9.383, 8.919], [6.813, 14.368, 8.611], [13.974, 5.349, 11.61], [8.958, 1.166, 8.906], [10.144, 12.269, 8.147], [6.817, 10.364, 9.661]], "Sb": [[3.127, 5.208, 13.255], [10.44, 13.5, 1.443], [10.141, 5.135, 14.388], [9.228, 14.105, 5.413], [3.898, 11.583, 7.441], [11.643, 5.551, 5.122], [3.678, 0.988, 2.843], [9.205, 7.199, 11.381], [11.405, 6.373, 9.684], [13.899, 6.362, 1.214], [6.879, 9.983, 1.945], [13.599, 11.018, 2.778], [5.053, 11.639, 4.793], [6.269, 6.948, 2.379], [0.809, 8.804, 0.357], [7.096, 6.001, 7.376], [10.717, 10.712, 10.266], [12.503, 8.878, 7.037], [13.995, 13.016, 0.626], [2.395, 13.854, 9.926], [1.189, 1.249, 11.899], [8.061, 12.925, 3.03], [4.894, 9.531, 14.341], [11.411, 0.01, 8.876], [9.964, 7.565, 7.459], [4.201, 5.695, 8.108], [5.758, 1.233, 6.57], [5.212, 14.368, 10.813], [11.797, 0.3, 4.292], [8.023, 3.13, 2.805], [9.297, 9.186, 0.576], [4.016, 3.422, 4.451]], "Te": [[9.264, 10.214, 4.67], [3.286, 7.537, 1.39], [6.815, 11.18, 12.141], [9.026, 3.293, 7.367], [3.708, 11.727, 1.254], [7.822, 0.517, 12.859], [11.607, 2.754, 0.042], [3.09, 0.442, 13.844], [1.535, 4.781, 9.737], [6.908, 6.762, 14.007], [0.832, 0.656, 3.709], [2.716, 11.53, 11.649], [1.313, 7.845, 12.26], [13.875, 5.476, 6.867], [11.882, 14.127, 12.181], [0.553, 4.17, 13.956], [1.729, 4.852, 3.554], [12.085, 7.068, 13.641], [12.647, 1.406, 6.724], [12.13, 7.805, 3.422], [4.993, 6.729, 10.725], [13.975, 12.528, 9.08], [1.422, 8.607, 8.714], [8.511, 6.119, 3.997], [4.785, 3.331, 0.259], [1.848, 1.906, 7.692], [13.045, 2.914, 10.362], [1.123, 8.791, 4.712], [6.649, 0.698, 1.981], [12.415, 3.609, 3.29], [4.772, 7.459, 5.037], [12.799, 10.866, 13.699]]}}, "structure_relaxed_by_dft": {"cubic_cell_side_angstrom": 14.534, "positions_angstrom": {"Ge": [[12.876, 12.418, 4.999], [7.332, 4.202, 13.776], [8.894, 2.132, 11.184], [4.429, 2.795, 8.192], [9.372, 10.995, 12.723], [2.868, 3.292, 11.478], [0.344, 9.932, 10.677], [9.63, 13.368, 13.504], [4.163, 14.184, 5.096], [3.557, 9.306, 3.546], [6.125, 8.541, 7.029], [11.291, 11.076, 6.342], [1.857, 12.731, 14.061], [7.025, 3.738, 11.309], [10.098, 6.952, 1.954], [5.001, 2.423, 10.561], [7.184, 10.674, 6.065], [8.053, 2.03, 5.372], [12.59, 8.872, 9.854], [0.004, 3.194, 5.033], [0.241, 12.468, 6.613], [5.721, 4.353, 2.564], [1.715, 10.455, 6.806], [11.249, 2.169, 12.028], [7.316, 5.821, 10.054], [1.835, 14.381, 6.023], [7.698, 12.083, 8.075], [8.953, 9.001, 9.608], [11.246, 10.954, 1.384], [1.848, 6.448, 5.886], [4.697, 9.46, 8.853], [6.805, 14.3, 8.641], [13.981, 5.201, 11.706], [8.969, 1.099, 8.973], [10.168, 12.293, 8.157], [6.896, 10.372, 9.614]], "Sb": [[3.212, 5.189, 13.365], [10.547, 13.551, 1.445], [10.172, 5.158, 14.343], [9.26, 14.183, 5.498], [4.021, 11.666, 7.421], [11.65, 5.558, 5.208], [3.596, 1.102, 2.911], [9.197, 7.11, 11.442], [11.464, 6.329, 9.797], [13.904, 6.371, 1.225], [6.915, 10.274, 1.644], [13.61, 11.109, 2.776], [5.038, 11.669, 4.702], [6.32, 7.01, 2.325], [0.807, 8.853, 0.486], [7.188, 6.027, 7.367], [10.741, 10.795, 10.357], [12.637, 8.959, 7.155], [13.934, 13.184, 0.692], [2.308, 14.045, 9.899], [1.171, 1.256, 12.026], [8.204, 12.979, 3.096], [4.835, 9.642, 14.316], [11.44, 14.516, 8.914], [10.136, 7.585, 7.585], [4.328, 5.464, 7.896], [5.804, 1.142, 6.587], [5.127, 14.321, 10.824], [11.854, 0.298, 4.435], [8.08, 3.081, 2.845], [9.323, 9.171, 0.411], [4.043, 3.518, 4.467]], "Te": [[9.413, 10.176, 4.708], [3.314, 7.554, 1.44], [6.809, 11.184, 12.087], [9.035, 3.281, 7.479], [3.352, 11.562, 1.327], [7.791, 0.589, 12.956], [11.672, 2.787, 14.532], [3.198, 0.395, 13.85], [1.534, 4.929, 9.897], [6.845, 6.878, 13.984], [0.78, 0.678, 3.682], [2.44, 11.673, 11.674], [1.299, 7.941, 12.417], [13.933, 5.485, 6.882], [11.774, 14.132, 12.219], [0.629, 4.149, 14.078], [1.72, 4.905, 3.575], [12.166, 7.178, 13.701], [12.676, 1.51, 6.819], [12.179, 7.812, 3.512], [4.83, 6.588, 10.504], [13.889, 12.358, 9.033], [1.5, 8.6, 8.672], [8.558, 6.096, 3.965], [4.926, 3.296, 0.228], [1.887, 1.993, 7.669], [13.154, 2.88, 10.395], [1.123, 8.879, 4.679], [6.627, 0.633, 2.09], [12.43, 3.659, 3.322], [4.732, 7.392, 5.058], [12.876, 10.978, 13.767]]}}, "structure_as_vasp_had_left_it": {"cubic_cell_side_angstrom": 14.548, "positions_angstrom": {"Ge": [[12.879, 12.432, 5.006], [7.343, 4.213, 13.78], [8.907, 2.14, 11.189], [4.42, 2.798, 8.199], [9.377, 11.007, 12.735], [2.863, 3.306, 11.495], [0.343, 9.945, 10.701], [9.641, 13.384, 13.515], [4.153, 14.197, 5.098], [3.571, 9.327, 3.548], [6.132, 8.544, 7.034], [11.297, 11.085, 6.353], [1.866, 12.748, 14.076], [7.027, 3.739, 11.312], [10.117, 6.954, 1.945], [4.995, 2.427, 10.573], [7.19, 10.684, 6.075], [8.054, 2.025, 5.374], [12.613, 8.853, 9.859], [14.546, 3.206, 5.038], [0.23, 12.486, 6.621], [5.732, 4.354, 2.565], [1.712, 10.476, 6.823], [11.267, 2.168, 12.039], [7.316, 5.824, 10.056], [1.823, 14.398, 6.026], [7.701, 12.09, 8.095], [8.962, 9.001, 9.637], [11.264, 10.964, 1.377], [1.869, 6.46, 5.888], [4.695, 9.455, 8.863], [6.805, 14.313, 8.657], [13.997, 5.229, 11.732], [8.977, 1.1, 8.976], [10.177, 12.3, 8.178], [6.899, 10.371, 9.634]], "Sb": [[3.22, 5.209, 13.384], [10.569, 13.568, 1.446], [10.182, 5.148, 14.35], [9.256, 14.184, 5.507], [4.025, 11.685, 7.44], [11.661, 5.586, 5.215], [3.591, 1.1, 2.902], [9.216, 7.088, 11.456], [11.476, 6.306, 9.787], [13.923, 6.381, 1.233], [6.931, 10.269, 1.662], [13.629, 11.121, 2.78], [5.035, 11.677, 4.714], [6.334, 7.022, 2.324], [0.813, 8.873, 0.487], [7.194, 6.022, 7.363], [10.766, 10.794, 10.375], [12.649, 8.959, 7.153], [13.953, 13.205, 0.697], [2.296, 14.07, 9.913], [1.15, 1.273, 12.045], [8.21, 12.981, 3.089], [4.842, 9.656, 14.331], [11.457, 14.533, 8.929], [10.133, 7.593, 7.59], [4.321, 5.474, 7.904], [5.8, 1.139, 6.594], [5.119, 14.335, 10.85], [11.852, 0.302, 4.435], [8.092, 3.069, 2.84], [9.341, 9.176, 0.4], [4.046, 3.516, 4.471]], "Te": [[9.42, 10.18, 4.713], [3.329, 7.561, 1.442], [6.809, 11.201, 12.108], [9.048, 3.286, 7.476], [3.372, 11.588, 1.331], [7.801, 0.596, 12.967], [11.692, 2.776, 0.002], [3.197, 0.408, 13.862], [1.532, 4.938, 9.901], [6.86, 6.897, 13.985], [0.77, 0.682, 3.677], [2.454, 11.687, 11.686], [1.31, 7.938, 12.434], [13.956, 5.495, 6.888], [11.788, 14.138, 12.22], [0.633, 4.158, 14.101], [1.724, 4.919, 3.573], [12.181, 7.176, 13.707], [12.689, 1.515, 6.823], [12.197, 7.838, 3.513], [4.833, 6.604, 10.517], [13.896, 12.367, 9.047], [1.495, 8.611, 8.685], [8.581, 6.089, 3.961], [4.936, 3.298, 0.222], [1.873, 1.991, 7.682], [13.176, 2.887, 10.409], [1.135, 8.9, 4.689], [6.622, 0.62, 2.084], [12.436, 3.679, 3.323], [4.745, 7.391, 5.053], [12.908, 10.988, 13.779]]}}, "notes_on_the_results": {"why_null": "Values of youngs_modulus_gpa, bulk_modulus_gpa and shear_modulus_gpa that aren't known to be sound are left out."}, "run_times": ["melt and quench on a learned NEP in LAMMPS, and an anneal on PET-MAD-S 1.6, 6 runs (100 atoms): 1,109 to 1,260 s each on 4 vCPUs (AMD EPYC).", "r²SCAN+rVV10 relaxation in our DFT code, 6 runs (100 atoms): 81 to 241 s each on 8 vCPUs (AMD EPYC).", "r²SCAN optical spectrum and HSE06 levels in our DFT code, 6 runs (100 atoms): 104 to 249 s each on 16 vCPUs (AMD EPYC, Intel Xeon)."]}